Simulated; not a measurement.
{"formula": "Sr2PtGe2", "space_group": "C2/m", "property": "electric field gradients and quadrupole couplings", "method": {"name": "r²SCAN", "program": "dft", "known_error": "These runs use's own PAW data, which differ from the ground state's."}, "notes": ["The gradients are for atoms at rest. Vzz is the tensor's principal value of largest size. A coupling is the size of eQVzz/h, for the isotope's tabulated quadrupole moment Q (Stone, IAEA, INDC(NDS)-0833, 2021). A site's number counts its element's sites in the structure's order.", "Spin–orbit coupling is left out, which can move the gradients at and beside Pt. In our tests it moved some heavy elements' by next to nothing, and Bi's in Bi₂Se₃ by over half.", "We haven't compared a gradient at Pt with measurement, so the known error doesn't cover it."], "caution": "Some of these results are doubtful; see the notes after them.", "values": {"sites": {"Sr1": {"Vzz_1e21_V_per_m2": -3.26, "asymmetry": 0.58, "isotope": "87Sr", "quadrupole_coupling_size_MHz": 24.1, "highest_NQR_line_MHz": 3.9}, "Sr2": {"Vzz_1e21_V_per_m2": -2.25, "asymmetry": 0.73, "isotope": "87Sr", "quadrupole_coupling_size_MHz": 16.6, "highest_NQR_line_MHz": 2.64}, "Pt": {"Vzz_1e21_V_per_m2": 14.0, "asymmetry": 0.02, "Vzz_axis": "towards a neighbouring Ge"}, "Ge1": {"Vzz_1e21_V_per_m2": 10.3, "asymmetry": 0.48, "isotope": "73Ge", "quadrupole_coupling_size_MHz": 48.7, "highest_NQR_line_MHz": 7.97}, "Ge2": {"Vzz_1e21_V_per_m2": 7.92, "asymmetry": 0.55, "isotope": "73Ge", "quadrupole_coupling_size_MHz": 37.5, "highest_NQR_line_MHz": 6.1}}}, "structure": {"cell": {"a": 11.574, "b": 4.475, "c": 10.966, "beta": 117.9}, "sites": [["Sr", "4i", 0.0014, 0, 0.3332], ["Sr", "4i", 0.1875, 0, 0.1084], ["Pt", "4i", 0.2819, 0, 0.6582], ["Ge", "4i", 0.3209, 0, 0.4393], ["Ge", "4i", 0.492, 0, 0.116]], "relaxed_in": "r²SCAN", "starting_structure": "a calculated one from the Open Quantum Materials Database"}, "ground_state": {"method": "r²SCAN", "program": "dft", "energy_above_hull_meV_per_atom": 80, "magnetic_order": "none"}, "notes_on_the_results": {"notes": ["By Löwdin's projections in the DFT code, Pt's d orbitals hold 8.97 electrons, and dxy + dx²−y² − (dxz + dyz)/2 − dz² is −0.05, with z along the axis of Vzz. These counts move charge from anions to cations, so they compare only between sites with like neighbours, and to about 0.03 electron. A positive imbalance makes Vzz more positive, but uneven p orbitals, which aren't counted, often outweigh it.", "The gradient at Pt is what is left of large parts that cancel.", "At Sr1, Sr2, Ge1 and Ge2, a coarser mesh of k-points may change the gradient by up to a quarter, or by 0.04 × 10²¹ V/m² where it is small.", "The remaining notes are on the crystal's structure and ground state.", "Another structure of this formula, one from Alexandria in space group C2/m too but with its atoms arranged differently, lies 28 meV per atom below the crystal."]}, "run_times": {"this_property": ["r²SCAN single point with electric field gradients (10 atoms, 1,512 k-points): 71 s on 16 vCPUs (Intel Xeon).", "r²SCAN single point with electric field gradients on a coarser k-mesh as a check (10 atoms, 882 k-points): 88 s on 4 vCPUs (Intel Xeon).", "r²SCAN single point (10 atoms, 450 k-points): 14 s on 16 vCPUs (AMD EPYC).", "Together these used 29 vCPU-minutes."]}}